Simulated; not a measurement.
{"formula": "HgF2", "space_group": "Fm-3m", "property": "surface energy and band edges", "of": {"face": "(1 1 1)", "termination": "F, with Hg at 0.80 Å beneath it as cut"}, "method": {"name": "r²SCAN on a slab, with HSE06 for the band edges that are marked so", "program": "dft", "known_error": "In our tests on ten faces, ionisation energies were on average 0.4 eV off in HSE06 and 0.8 in r²SCAN, and up to 1.1 and 1.7 too low (MgO), and seven faces' affinities 0.3 and 0.4 eV off on average, and up to 0.9 and 1.2; the surface energy is untested."}, "notes": ["The band edges are the crystal's own, and leave out the face's states in the gap.", "The cut breaks 15.0 Hg–F (2.40 Å) bonds per nm², for the two new faces together.", "The slab is bare and stoichiometric. A learned potential (PET-OMat) chose its cut and starting positions, from which r²SCAN relaxed it, with its middle held. A reconstruction may have been missed.", "The remaining notes are on the crystal's structure and ground state.", "The gap of a halide in r²SCAN is typically 25 to 35% too narrow, by our tests.", "With spin–orbit coupling a gap in r²SCAN is usually too narrow, so it needn't be nearer the real one than the gap without."], "values": {"surface_energy_J_per_m2": 0.34, "ionisation_energy_eV": 8.35, "electron_affinity_eV": 6.86, "ionisation_energy_hse06_eV": 9.34, "electron_affinity_hse06_eV": 6.44, "gap_at_face_eV": 1.29, "filled_surface_states_above_valence_top_eV": 0.21, "tensile_surface_stress_averaged_over_directions_N_per_m": 1.0, "outer_atoms_move_out_from_slab_middle_A": {"F": 0.18}}, "structure": {"cell": {"a": 5.547}, "sites": [["Hg", "4a", 0, 0, 0], ["F", "8c", 0.25, 0.25, 0.25]], "relaxed_in": "r²SCAN", "starting_structure": "a measured one from the Crystallography Open Database", "slab": {"atoms": 42, "thickness_A": 22.4, "surface_cell": {"a": 3.92, "b": 6.79, "gamma": 90.0}}}, "ground_state": {"method": "r²SCAN", "program": "dft", "energy_above_hull_meV_per_atom": 0, "magnetic_order": "none"}, "notes_on_the_results": {"notes": ["Relaxing doubles the face's cell.", "The values leave out spin–orbit coupling, which takes the crystal's gap from 1.50 to 1.07 eV, and can move both band edges."]}, "run_times": {"this_property": ["The learned potential PET-OMat, first guess at the structure, which DFT may not use (3 atoms): 10 s on 4 vCPUs (AMD EPYC).", "The learned potential PET-OMat, screening and relaxations of candidate slabs, 3 runs (at most 128 atoms): from 66 s (1 face) to 2.0 min (7 faces) on 16 vCPUs (AMD EPYC), summing to 4.4 min.", "r²SCAN relaxation in a fixed cell, 3 runs (cell with vacuum): from 44 s (30 atoms, 10 k-points, 6 steps) to 71 s (30 atoms, 15 k-points, 5 steps) on 4 vCPUs, summing to 2.9 min.", "r²SCAN relaxation in a fixed cell, 5 runs (cell with vacuum): from 10 s (24 atoms, 15 k-points, 4 steps) to 53 s (66 atoms, 10 k-points, 5 steps) on 16 vCPUs (AMD EPYC), summing to 1.9 min.", "r²SCAN single point, 13 runs: from 5 s (6 atoms, 144 k-points) to 55 s (48 atoms, 12 k-points, cell with vacuum) on 4 vCPUs, summing to 4.8 min.", "r²SCAN single point, 3 runs (cell with vacuum): from 12 s (42 atoms, 18 k-points) to 36 s (66 atoms, 12 k-points) on 16 vCPUs (AMD EPYC), summing to 72 s.", "r²SCAN single point with band energies, 4 runs (cell with vacuum): from 30 s (33 atoms, 24 k-points, bands at 33 k-points) to 80 s (66 atoms, 12 k-points, bands at 21 k-points) on 16 vCPUs (AMD EPYC), summing to 3.1 min.", "r²SCAN single point with band energies, 2 runs (3 atoms, bands at 1 k-point): 3 s (7×7×7 k-mesh) and 4 s (6×6×6 k-mesh) on 4 vCPUs (AMD EPYC).", "HSE06 single point with band energies (3 atoms, 7×7×7 k-mesh, bands at 3 k-points): 7 s on 16 vCPUs (AMD EPYC).", "HSE06 single point, 4 runs (cell with vacuum): from 16 s (24 atoms, 12 k-points) to 2.2 min (48 atoms, 8 k-points) on 16 vCPUs (AMD EPYC), summing to 4.2 min.", "Together these used 4.5 vCPU-hours.", "These runs were for 4 cuts of its faces together."]}}